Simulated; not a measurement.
{"formula": "ScFe4P12", "space_group": "Im-3", "property": "relaxed structure and formation energy", "method": {"name": "r²SCAN", "program": "dft", "known_error": "On compounds other than oxides and halides in our tests, it missed measured formation enthalpies by 0.06 eV per atom and volumes by 1.6% on average. Its competing phases and elements may have used any of our builds. Put on one zero, their energies agreed within 0.13 meV per atom in nine of ten, but about one magnetic run in fifty ended in another state."}, "notes": ["A learned potential took the relaxation's first steps, and DFT finished it. No distortion of lower symmetry was looked for, except any that an order of spins or orbitals brings, so the crystal may be unstable against one.", "The hull is built from a list of measured and predicted phases of these elements, in the same method. Most of those were relaxed by a learned potential and then loosely by DFT, which in a few left the potential's cell as it was.", "In our tests the cohesive energies of 22 transition metals missed by 0.4 eV per atom on average, and a compound carries its elements' errors in proportion.", "The states at the Fermi level are averaged over about 0.1 eV.", "Our list of phases has no other structure of this formula, so none was compared.", "r²SCAN puts the magnetic metals Cr, Fe and Co too low in energy beside many of their compounds, so one that has been made can seem unstable, most of all where that element is among its competing phases. In our tests, the formation energies of CoSb, Co₂P, Zr₂Co, HfCo₂, FeGe, FeSi and Cr₃Si lay about 0.1 to 0.2 eV per atom above measured ones, but those of Pt's alloys with Cr or Fe (CrPt₃, FePt, FePt₃ and Fe₃Pt) lay about as far below."], "values": {"formation_energy_eV_per_atom": -0.475, "energy_above_hull_meV_per_atom": 71, "cohesive_energy_eV_per_atom": 4.2, "band_gap_eV": 0.0, "states_at_fermi_level_per_eV_per_atom": 0.37, "unenhanced_sommerfeld_coefficient_mJ_per_K2_per_mol_of_atoms": 0.86, "density_g_per_cm3": 4.62, "volume_Å3_per_atom": 13.54, "magnetic_order": "none", "dimensions_of_bonding": 3, "is_polar": false, "nearest_neighbours_Å": {"Fe–P": 2.22, "Sc–P": 2.94}, "neighbours": {"Sc": "12 P at 2.94 Å [distorted ScP₁₂ icosahedron]", "Fe": "6 P at 2.22 Å [FeP₆ octahedron, angles 83 to 97°]", "P": "2 Fe at 2.22 Å, 2 P at 2.29 and 2.31 Å and 1 Sc at 2.94 Å"}, "shortest_distances_of_other_pairs_Å": {"Sc–Fe": 3.34, "Fe–Fe": 3.86}, "lowest_mixture_of_other_formulas": [{"formula": "FeP2", "space_group": "Pnnm", "share_of_atoms": 0.441, "formation_energy_eV_per_atom": -0.433, "structure_is_from": "the Materials Project"}, {"formula": "FeP4", "space_group": "C2/c", "share_of_atoms": 0.441, "formation_energy_eV_per_atom": -0.353, "structure_is_from": "the Materials Project"}, {"formula": "ScP", "space_group": "Fm-3m", "share_of_atoms": 0.118, "formation_energy_eV_per_atom": -1.693, "structure_is_from": "the Materials Project"}], "energy_above_that_mixture_meV_per_atom": 71}, "structure": {"cell": {"a": 7.722}, "sites": [["Sc", "2a", 0, 0, 0], ["Fe", "8c", 0.25, 0.25, 0.25], ["P", "24g", 0, 0.1486, 0.3506]], "relaxed_in": "r²SCAN", "before_relaxation": {"source": "a calculated one from the Alexandria database", "space_group": "Im-3", "cell": {"a": 7.746}, "sites": [["Sc", "2a", 0, 0, 0], ["Fe", "8c", 0.25, 0.25, 0.25], ["P", "24g", 0, 0.1492, 0.3507]]}}, "notes_on_the_results": {"notes": ["Through its 12 P, Sc shares faces with 8 Fe. Through its 6 P, Fe shares faces with 2 Sc, and corners with 6 Fe (Fe–P–Fe 121°).", "The formation energy is relative to hcp Sc (ferromagnetic in r²SCAN, unlike the real metal; the moments lower that metal by about 40 meV per Sc atom), ferromagnetic bcc Fe and black P (measured enthalpies usually start from red P or else from white P, which lies higher).", "No lower state came from starting with parallel or opposed spins. The first, coarse run had moments, which died in the relaxation."]}, "run_times": {"relaxation_and_ground_state": ["The learned potential PET-OMat, first guess at the structure, which DFT may not use (17 atoms): 12 s on 4 vCPUs (AMD EPYC).", "r²SCAN single point, 7 runs (17 atoms): from 7 s (6×6×6 k-mesh, light settings) to 15 s (6×6×6 k-mesh, spin-polarised, light settings) on 4 vCPUs (AMD EPYC), summing to 84 s.", "r²SCAN single point, 3 runs (spin-polarised, light settings): from 9 s (17 atoms, 5×5×5 k-mesh) to 25 s (34 atoms, 54 k-points) on 16 vCPUs (AMD EPYC), summing to 45 s.", "r²SCAN relaxation, 4 runs (spin-polarised): from 9 s (17 atoms, 6×6×6 k-mesh, 5 steps) to 44 s (34 atoms, 5×5×5 k-mesh, 7 steps) on 16 vCPUs (AMD EPYC), summing to 97 s.", "r²SCAN single point with band energies (17 atoms, 6×6×6 k-mesh, bands at 57 k-points): 7 s on 16 vCPUs (AMD EPYC).", "Together these used 46 vCPU-minutes."]}}